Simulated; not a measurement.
{"material": "amorphous Al₆₂B₂₀Si₁₁Ca₇ oxide", "nominal_atomic_percent": {"Al": 24.6, "B": 7.94, "Ca": 2.78, "O": 60.32, "Si": 4.37}, "how_its_cells_were_made": "The learned potential PET-MAD-S 1.6 cooled 6 melts of about 98 atoms (starting temperature 3500 to 4000 K) at 97 to 110 K/ps, with its pressure corrected to DFT's, to 45% of their starting temperature, and then to 300 K in a few ps. VASP, in r²SCAN+rVV10 without spin, then relaxed each glass's atoms and volume at 0 K. Springs kept the hot anions from pairing. So fast a quench leaves more disorder than a real glass has, and the composition may really crystallise or unmix.", "cells": 6, "density": {"method": "The volume that VASP's r²SCAN+rVV10 gave after the learned potential's quench.", "known_error": "It was 4% from the measured density (root mean square) in 45 oxide glasses and dense films.", "g_per_cm3": 2.85}, "thermal_conductivity": {"method": "Calculated by the harmonic theory of Allen and Feldman, in r²SCAN+rVV10 without spin, by our plane-wave PAW DFT code. That relaxed each cell's atoms again at its volume, to 0.003 eV/Å, and found its force constants by perturbation theory, at 500 eV and Γ. They were interpolated to 4×4×4 wavevectors, with the long-ranged forces of the Born charges. A mode's diffusivity sums its couplings to the others by the heat flux, and we gave that sum's delta function a Gaussian's standard deviation of 1.6 meV, which is four spacings of the lower half of the modes. The modes have Bose–Einstein statistics, and the structure is frozen at every temperature. Anharmonicity, the long free paths of sound waves, any electrons' heat and a film's interfaces are left out.", "known_error": "It usually reads low, and it failed its check on films. For about 55 bulk oxide glasses at room temperature, it gave a median 0.8 of the measured value, and 0.65 to 1.1 for eight in ten. About a quarter of those were measured as diffusivities, which we multiplied by our own heat capacities. For 19 oxide and nitride films the median was 0.8 too, but that range was 0.5 to 1.6, and it predicted the changes between one laboratory's films no better than assuming none. In–Zn and In–Ga–Zn oxides read 0.45 to 0.75, and no oxide of Hf or Zr could be checked. Other temperatures are nearly unchecked, and the cold values can be much lower still, as Si₃N₄'s was at 100 K.", "numerical_tests": "In tests on three to fourteen oxide cells each, other k-points, a higher cutoff or HSE06 moved the value at 300 K by under 2%. Twice the atoms moved Al₂O₃'s by 2%, and SiO₂'s by −1 ± 8%. VASP's force constants, with our own sum, agreed within 3% in two cells.", "at_300_k_w_per_m_k": 1.11, "its_standard_error_over_the_cells": 0.02, "by_cell_at_300_k_w_per_m_k": {"1": 1.02, "2": 1.07, "3": 1.19, "4": 1.14, "5": 1.1, "6": 1.14}, "thermal_diffusivity_at_300_k_mm2_per_s": 0.493, "by_temperature_w_per_m_k": {"100 K": 0.482, "150 K": 0.718, "200 K": 0.892, "250 K": 1.02, "300 K": 1.11, "400 K": 1.23, "500 K": 1.3, "600 K": 1.34}}, "minimum_thermal_conductivity": {"method": "Cahill and Pohl's formula, for comparison, with the speeds of sound from Voigt's averages of VASP's r²SCAN+rVV10 elastic constants. For those a learned potential proposed how the ions follow a strain.", "known_error": "For about 75 oxides and nitrides, the value at 300 K was a median 1.0 times the measured one, and 0.7 to 1.6 for eight in ten. Such cells' Young's moduli average about a fifth under the measured ones, so the speeds are probably a tenth low.", "longitudinal_and_transverse_speeds_km_per_s": [7.15, 3.9], "at_300_k_w_per_m_k": 1.3, "at_high_temperature_w_per_m_k": 1.6}, "thermodynamics": {"method": "Our harmonic sums over the same r²SCAN+rVV10 modes of our DFT code, at constant volume.", "known_error": "They weren't checked against measurements. They leave out anharmonicity, expansion, the glass transition and the configurational entropy.", "heat_capacity_j_per_g_k": {"100 K": 0.256, "150 K": 0.424, "200 K": 0.57, "250 K": 0.691, "300 K": 0.79, "400 K": 0.934, "500 K": 1.03, "600 K": 1.09}, "vibrational_entropy_at_300_k_j_per_k_and_mole_of_atoms": 13.6, "zero_point_energy_mev_per_atom": 99.0}, "vibrations": {"method": "Our sums over the same harmonic r²SCAN+rVV10 modes and Allen–Feldman diffusivities of our DFT code, with the cells pooled. A participation ratio is 1 where all atoms share a mode's energy equally.", "known_error": "They weren't checked against measurements. In four cells of various glasses, VASP's wavenumbers agreed within about 5 cm⁻¹ (root mean square). So small a cell describes the lowest band poorly, and overstates a localised mode's participation ratio.", "columns": ["per cent of the modes", "their mean diffusivity in mm²/s", "per cent of the conductivity at 300 K", "their mean participation ratio at Γ", "per cent of the infrared intensity at Γ, by the Born charges of every cell"], "by_wavenumber_per_cm": {"0 to 100": [3.7, 0.951, 11.4, 0.31, 0.4], "100 to 200": [12.1, 0.668, 25.3, 0.41, 2.0], "200 to 300": [13.8, 0.566, 22.8, 0.46, 3.7], "300 to 400": [12.9, 0.491, 16.6, 0.46, 6.9], "400 to 500": [10.2, 0.418, 9.8, 0.43, 8.1], "500 to 600": [9.3, 0.331, 5.9, 0.37, 8.9], "600 to 700": [10.0, 0.269, 4.2, 0.34, 12.0], "700 to 800": [8.7, 0.231, 2.5, 0.28, 13.2], "800 to 900": [5.0, 0.176, 0.9, 0.14, 9.3], "900 to 1000": [4.7, 0.12, 0.4, 0.11, 6.3], "1000 to 1100": [3.6, 0.083, 0.2, 0.08, 5.9], "1100 to 1200": [1.4, 0.072, 0.0, 0.04, 4.5], "1200 to 1300": [1.7, 0.121, 0.1, 0.06, 6.4], "1300 to 1400": [1.0, 0.062, 0.0, 0.04, 3.3], "1400 to 1500": [1.5, 0.1, 0.0, 0.04, 6.4], "1500 to 1600": [0.5, 0.055, 0.0, 0.03, 2.3], "1600 to 1700": [0.1, 0.045, 0.0, 0.03, 0.5]}}, "dielectric_response": {"method": "Perturbation theory in r²SCAN+rVV10 by our DFT code, on a shifted 2×2×2 mesh, with the ions' part from the harmonic modes at Γ. One soft mode can dominate that part in a cell, so these are medians over every cell.", "known_error": "These weren't themselves checked against measurements. In 356 oxide cells both constants were a median 2% above those of a method in VASP, whose static constant erred by about 25% against measured oxides. That one was 1.6 to 1.8 times too high for five of nine films with much La or Zr, and only 0.4 to 0.6 of the four highest measured constants, those of Nb₂O₅, SrTa₂O₆, LaLuO₃ and a bismuth borate.", "electronic_dielectric_constant": 2.64, "static_dielectric_constant": 7.43, "mean_born_charges_e": {"Al": 2.75, "B": 2.13, "Ca": 2.42, "O": -1.74, "Si": 3.11}}, "run_times": ["r²SCAN+rVV10 relaxation, perturbation theory with a field and Allen–Feldman sums in our DFT code, 6 runs (98 to 99 atoms): 232 to 409 s each on 16 vCPUs (AMD EPYC)."]}